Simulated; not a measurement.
{"defect": "interstitial H", "place": "1.3 Å into the bixbyite In₂O₃ from interface 2, bixbyite In₂O₃(001) over amorphous Al₂O₃", "stack": "amorphous Al₂O₃ on bixbyite In₂O₃(001)", "series": ["interstitial H in a stack of amorphous Al₂O₃ on bixbyite In₂O₃(001), by its depth at interface 2, bixbyite In₂O₃(001) over amorphous Al₂O₃"], "model": "The clean cell has 230 atoms and is 10.2 × 10.2 Å in the plane. It repeats 15 Å of bixbyite In₂O₃ and 12 Å of amorphous Al₂O₃, with no vacuum. The periodic stack has 15 Å of bixbyite In₂O₃(001), at its own lattice, and 12 Å of amorphous Al₂O₃, with two abrupt interfaces and no hydrogen. The glass was melted and quenched between the crystal's faces, with springs to keep the crystal whole, on the learned potential NEP89, and then annealed on the learned potential PET-MAD, while a restraint kept the layers from polarising along the normal. This one was chosen from 8 that r²SCAN relaxed, by their energies, gaps, built-in fields and odd coordinations. r²SCAN aged it by keeping whichever of 140 local disturbances lowered it, and relaxed its atoms and its period. It is one model of many possible local structures. The disorder of so small a cell leaves a built-in field of about 0.5 V/nm in the film, in HSE06, which shifts its levels with depth.", "method": "Plane-wave PAW DFT in our DFT code, with waves that fade out about a cutoff of 510 eV and end at 561, the one k-point (¼, ¼, ¼) and 0.01 eV of Gaussian smearing. The meta-GGA r²SCAN and the screened hybrid HSE06 each relaxed all the atoms, at a fixed lattice. The learned potential PET-MAD, which knows no charge, relaxed 112 starts near this site and proposed 32 forms. Rough neutral single points, and then the relaxed states' orbitals, suggested which charges could be stable with the Fermi level between about 0.0 and 4.2 eV on HSE06's scale below. No charge past ±4 was tried, nor past ±2 in a cell that differs from the clean one only by an O atom or an added H. r²SCAN relaxed the likeliest forms, and some that were built by rule, with the charge +1, 0 or −1. In each charge that it held, it also relaxed any new form among the lowest two that another learned potential found from those forms and 32 or more distortions. That search had two rounds, whose starts and forms are counted together, repeats included. The second had more and other distortions, and handed up to twice as many forms to r²SCAN. HSE06 relaxed the lowest of them and further starts, with the charge +1, 0 or −1. Each charge's lowest state was then solved again, in every functional, with a free spin and a search for lower electronic states. A charge counts only if it stays at the defect. Its periodic images are removed by this study's own solution of Komsa and Pasquarello's model, with a Gaussian charge and a fitted dipole between layers of calculated permittivity, lined up at the far atoms. As a check, HSE06 relaxed each state again in a cell of twice the area, without that search. A layer's band edges are calculated apart, in the same functional on a k-mesh, and lined up by the potential at its inner atoms. They are the bulk material's, and lack a thin layer's confinement, though a monolayer's are those of the lone sheet. A crystal's have r²SCAN's shift from spin–orbit coupling, which nothing else has, and a glass's lie in the tails of its bands. No energy has vibrations or temperature.", "known_errors": "Against 10 measured levels of dangling bonds at Si and SiC under SiO₂, HSE06 was 0.58 eV off on average (28% of the gap). That failed our check, as it did no better between like cases than predicting no change. On Si its +1/0 levels were on average 0.31 eV too low (28%), and its 0/−1 levels 0.13 eV too high (12%). On SiC those of a C adatom over a second-layer C, which may not be the measured centre, were 2.01 eV too high (62%). Against 46 measured levels of main-group defects in bulk crystals, placed in the middle of such stacks' channels, HSE06 gave a value for 43, and was 0.13 eV off on average (7% of the gap). That missed our marks, but beat predicting no change between like cases. Against 24 measured levels of transition metals placed likewise, HSE06 was 0.18 eV off on average (13% of the gap). That passed our check. Against 9 measured levels in insulators, which are less surely assigned, HSE06 gave a value for 7, and was 0.54 eV off on average (8% of the insulator's calculated gap), mostly too low. That missed our marks, but beat predicting no change between like cases. Against 36 measured valence offsets at insulators, HSE06 was 0.73 eV off on average (36% of their size), mostly too low. That missed our marks, but beat predicting no change between like cases. HSE06's isotropic hyperfine couplings were a median of 22% from 9 measured ones. That missed our marks, but beat predicting no change between like cases. A 4×4 k-mesh moved r²SCAN's formation energies of seven defects by up to 0.03 eV (about 1%) in a stack on Si that is 12 Å wide, and a Si vacancy's by 0.18 eV (about 5%) in one of 11 Å. The search for forms had one round unless the method says two, and it can miss a lower one, above all in a glass. After one round, a harder search put some charge over 0.1 eV lower in r²SCAN in 18 of 70 random defects, by 0.55 eV on average (19% of those formation energies) and up to 1.3. After two, a third round did so in 8 of 50 others, by 0.47 eV on average (23% of those formation energies) and up to 1.0. A state with fewer than two unpaired electrons had our DFT code's light search for lower electronic states, and its standard one lowered none of 180 such states. In 139 defects, VASP's r²SCAN levels on the same structures differed by 0.02 eV on average (0.8% of the first layer's HSE06 gap).", "notes": ["In charge +1 the atoms ended in different forms in HSE06 and r²SCAN, so part of their difference is one of structure.", "In charge −1 it lies 0.1 Å into the bixbyite In₂O₃ from interface 2, bixbyite In₂O₃(001) over amorphous Al₂O₃.", "In HSE06 the valence band of amorphous Al₂O₃ reaches into the gap of bixbyite In₂O₃, to 0.45 eV, so a level or a Fermi level under that lies in that band.", "At a level outside the gap of bixbyite In₂O₃, one of the two charges would in time give its carrier to those bands. It stays at the defect here, since this thin cell's gap is wider or its own atoms hold it."], "conventions": "Edges, levels and orbitals count from each functional's own valence edge of bixbyite In₂O₃, where that layer comes nearest to the defect. A formation energy has the Fermi level there, and exchanges atoms with H₂ molecules. Atoms keep their numbers in the clean stack. The near atoms' places count from the defect's centre, with z across the layers. Each is at its periodic image nearest that, so a bond may cross the cell's edge. An IAO charge is an atom's charge in our DFT code's intrinsic atomic orbitals. A distortion includes any shift of whole layers against each other, which so small a cell can exaggerate.", "band_edges_eV": {"HSE06": {"bixbyite In₂O₃": {"valence": 0.0, "conduction": 2.6}, "amorphous Al₂O₃": {"valence": 0.45, "conduction": 5.89}}, "HISS": {"bixbyite In₂O₃": {"valence": 0.0, "conduction": 3.55}, "amorphous Al₂O₃": {"valence": 0.39, "conduction": 6.89}}, "TASK": {"bixbyite In₂O₃": {"valence": 0.0, "conduction": 2.67}, "amorphous Al₂O₃": {"valence": 0.53, "conduction": 6.64}}, "r²SCAN": {"bixbyite In₂O₃": {"valence": 0.0, "conduction": 1.67}, "amorphous Al₂O₃": {"valence": 0.54, "conduction": 4.92}}, "G₀W₀ from HSE06, in the bulk crystal, on HSE06's scale, with no like correction to the defect's levels": {"known_error": "G₀W₀'s edges aren't shown to be better than the hybrids'. It has no vertex terms or vibrations, its gap of Si is 1.41 eV, or 26% over the 1.12 measured at room temperature, and a start from r²SCAN made seven crystals' gaps 6 to 15% narrower.", "bixbyite In₂O₃": {"valence": -0.86, "conduction": 2.54}}}, "lowest held charges as the Fermi level rises through the gap of bixbyite In₂O₃": {"HSE06": ["+1"], "HISS": ["+1"], "TASK": ["+1"], "r²SCAN": ["+1"]}, "charge_transition_levels": [{"charges": "+1/−1", "eV": {"HSE06": 3.96, "HISS": 4.52, "TASK": 3.4, "r²SCAN": 3.19}, "against bixbyite In₂O₃": {"over the conduction edge": ["HSE06", "HISS", "TASK", "r²SCAN"]}, "in_HSE06": {"both_charges_can_be_the_lowest": true, "mass_weighted_distortion_angstrom_root_u": 7.0, "note": "The two charges differ in their bonds, so the distortion and any relaxation energy include that rebonding, which may have a barrier.", "from the edges of bixbyite In₂O₃, eV": {"over_valence": 3.96, "under_conduction": -1.35}, "from the edges of amorphous Al₂O₃, eV": {"over_valence": 3.5, "under_conduction": 1.94}, "eV in a cell of twice the area": 3.95}}], "charge_states": [{"charge": "+1", "formation_energy_eV": {"HSE06": -2.97, "HISS": -3.54, "r²SCAN": -2.16}, "in_HSE06": {"net_spin_moment_mu_B": 0, "atoms": [{"atom": "H231", "bonds_angstrom": {"O106": 0.995}, "iao_charge": 0.36}, {"atom": "In1", "bonds_angstrom": {"O220": 2.075, "O173": 2.103, "O94": 2.145, "O112": 2.158, "O90": 2.193}, "iao_charge": 1.25, "iao_charge_in_the_clean_stack": 1.25}, {"atom": "O106", "bonds_angstrom": {"H231": 0.995, "In8": 2.167, "In11": 2.297}, "bond_angles_degrees": [93.9, 99.3, 142.8], "iao_charge": -0.77, "iao_charge_in_the_clean_stack": -0.81}, {"atom": "In9", "bonds_angstrom": {"O73": 2.095, "O76": 2.096, "O92": 2.17, "O90": 2.175, "O105": 2.237}, "iao_charge": 1.24, "iao_charge_in_the_clean_stack": 1.22}], "new_bonds_angstrom": {"O106–H231": 0.99}, "broken_bonds_angstrom": {"In1–O106": 2.59, "In9–O106": 2.65}, "largest_move_of_a_host_atom_angstrom": {"within 5 Å": 0.37, "beyond": 0.08}, "included_correction_for_periodic_images_eV": 0.07, "near_atoms_angstrom": {"H231": [0.0, 0.0, 0.0], "O106": [-0.22, -0.69, 0.68], "O112": [-0.26, 1.06, -1.2], "In1": [-2.16, 0.78, -0.21], "Al142": [0.76, 0.21, -2.35], "O177": [1.9, -0.85, -1.39], "In8": [0.57, -2.44, -0.32], "In11": [0.15, 0.73, 2.45], "O94": [-1.15, 2.09, 1.16], "O91": [1.66, 1.64, 1.35], "In6": [0.37, 2.94, -0.23], "In5": [3.01, 0.79, -0.1], "O173": [-2.87, -0.87, -1.31], "O195": [-0.39, -0.97, -3.12], "O109": [2.19, 2.46, -1.1], "In9": [-2.11, -1.92, 2.06], "Al122": [-1.94, -1.68, -2.51], "O90": [-3.33, -0.29, 1.3], "O92": [-0.8, -3.39, 1.15], "O76": [-1.11, -0.73, 3.46], "O220": [-3.47, 2.04, -1.21], "O105": [-3.58, -3.08, 0.83], "O73": [-3.11, -2.99, 3.56]}}, "change of HSE06's formation energy in a cell of twice the area, eV": 0.0, "higher_forms_without_the_electronic_search": {"r²SCAN": [{"eV_higher": 0.08, "net_spin_moment_mu_B": 0, "new_bonds_angstrom": {"Al133–O230": 2.09, "Al139–O204": 1.99, "O207–H231": 1.0}, "broken_bonds_angstrom": {"In7–O167": 2.65, "Al123–O207": 2.4, "Al128–O204": 2.85, "Al133–O196": 3.01}}, {"eV_higher": 0.34, "net_spin_moment_mu_B": 0, "new_bonds_angstrom": {"O111–H231": 0.98, "Al133–O230": 2.1, "Al139–O204": 1.96}, "broken_bonds_angstrom": {"Al128–O204": 2.76, "Al133–O196": 2.98, "Al139–O167": 2.51}}, {"eV_higher": 0.53, "net_spin_moment_mu_B": 0, "new_bonds_angstrom": {"O189–H231": 1.04}, "broken_bonds_angstrom": {"Al123–O189": 2.48, "Al139–O167": 2.59}}, {"eV_higher": 0.88, "net_spin_moment_mu_B": 0, "new_bonds_angstrom": {"Al133–O230": 2.12, "Al139–O204": 1.99, "O177–H231": 0.99}, "broken_bonds_angstrom": {"In5–O177": 2.95, "Al128–O204": 2.83, "Al133–O196": 2.97}}]}}, {"charge": "−1", "formation_energy_eV": {"HSE06": 4.94, "HISS": 5.51, "r²SCAN": 4.22}, "in_HSE06": {"net_spin_moment_mu_B": 0, "atoms": [{"atom": "H231", "bonds_angstrom": {"In8": 1.679}, "iao_charge": -0.2}, {"atom": "In8", "bonds_angstrom": {"H231": 1.679, "O96": 2.11, "O92": 2.156, "O106": 2.329, "O207": 2.351, "O202": 2.462}, "iao_charge": 1.11, "iao_charge_in_the_clean_stack": 1.25}, {"atom": "O177", "bonds_angstrom": {"Al142": 1.797, "Al154": 1.809, "In5": 2.178}, "bond_angles_degrees": [101.5, 108.6, 139.2], "iao_charge": -0.89, "iao_charge_in_the_clean_stack": -0.83}], "new_bonds_angstrom": {"In8–H231": 1.68, "Al132–O175": 2.15}, "broken_bonds_angstrom": {"In8–O177": 2.93}, "largest_move_of_a_host_atom_angstrom": {"within 5 Å": 0.49, "beyond": 0.22}, "localised_orbitals": [{"eV": 1.31, "spin": "both", "filling": 1.0, "share_on_the_near_atoms": 0.85, "largest_shares": {"H231": 0.29, "O106": 0.17, "O177": 0.09, "O195": 0.07}}], "included_correction_for_periodic_images_eV": 0.08, "near_atoms_angstrom": {"O106": [-0.66, -0.68, 1.06], "H231": [-0.12, -1.12, -1.19], "O112": [-0.28, 1.24, -1.26], "In1": [-1.97, 0.67, -0.15], "In8": [0.38, -2.36, -0.18], "Al142": [0.69, 0.26, -2.33], "In11": [0.09, 0.72, 2.43], "O91": [1.66, 1.63, 1.36], "O177": [2.14, -0.53, -1.62], "O94": [-1.15, 2.18, 1.2], "In6": [0.36, 2.97, -0.21], "In5": [3.02, 0.82, -0.15], "O173": [-2.82, -0.89, -1.3], "O195": [-0.44, -0.86, -3.28], "In9": [-2.1, -1.84, 2.09], "Al122": [-1.87, -1.69, -2.49], "O109": [2.25, 2.58, -1.03], "O96": [1.95, -2.96, 1.1], "O92": [-0.85, -3.5, 1.18], "O202": [-1.37, -3.19, -1.69], "Al154": [3.6, -1.46, -2.17], "O207": [1.18, -4.08, -1.56]}}, "change of HSE06's formation energy in a cell of twice the area, eV": -0.01, "higher_forms_without_the_electronic_search": {"r²SCAN": [{"eV_higher": 0.36, "net_spin_moment_mu_B": 0, "new_bonds_angstrom": {"Al122–H231": 1.71, "Al145–H231": 1.68, "Al162–H231": 1.94}}, {"eV_higher": 0.4, "net_spin_moment_mu_B": 0, "new_bonds_angstrom": {"In3–O212": 2.39, "In8–H231": 1.66, "Al133–O230": 2.19, "Al139–O204": 2.02}, "broken_bonds_angstrom": {"In7–O167": 2.86, "In8–O177": 2.69, "In8–O202": 2.61, "In8–O207": 3.17, "Al128–O204": 2.83, "Al133–O196": 2.89}}, {"eV_higher": 0.74, "net_spin_moment_mu_B": 0, "new_bonds_angstrom": {"Al126–O179": 2.22, "Al132–O175": 1.96, "Al142–H231": 1.9, "Al154–H231": 1.69}}]}}], "charges_tried_and_not_held": {"HSE06": {"0": "an electron lay in the stack's own empty states, wholly or in part"}, "r²SCAN": {"0": "an electron lay in the stack's own empty states, wholly or in part"}}, "agreement_of_the_functionals": {"formation_energies_of_one_sign": "2 of 2"}, "run_times": ["r²SCAN relaxation in our DFT code, 26 runs (230 to 231 atoms): 73 to 621 s each on 16 vCPUs (AMD EPYC, AMD EPYC 9755, Intel Xeon, Intel Xeon 6975P-C).", "search of the defect's forms with the learned potential PET-MAD, 2 runs (231 atoms): 364 to 435 s each on 16 vCPUs (AMD EPYC).", "r²SCAN single point with a search for lower states in our DFT code, 3 runs (230 to 231 atoms): 100 to 162 s each on 16 vCPUs (AMD EPYC, Intel Xeon).", "r²SCAN rough single points on the proposed forms in our DFT code, 7 runs (231 atoms): 67 to 316 s each on 16 vCPUs (AMD EPYC, Intel Xeon).", "relaxations with a learned potential, and not DFT, 4 runs (231 atoms): 10 to 21 s each on one shared H100.", "HSE06 relaxation in our DFT code, 5 runs (230 to 231 atoms): 186 to 2,212 s each on 16 vCPUs (AMD EPYC, Intel Xeon, Intel Xeon 6975P-C).", "HSE06 single point with a search for lower states in our DFT code (230 atoms): 371 s on 32 vCPUs (AMD EPYC).", "HSE06 single point with a search for lower states in our DFT code, 2 runs (231 atoms): 30 s each on one H100.", "HISS single point with a search for lower states in our DFT code, 2 runs (231 atoms): 46 s each on one H100.", "HISS single point with a search for lower states in our DFT code (230 atoms): 462 s on 32 vCPUs (AMD EPYC).", "TASK single point with a search for lower states in our DFT code, 2 runs (231 atoms): 11 s each on one H100.", "TASK single point with a search for lower states in our DFT code (230 atoms): 94 s on 16 vCPUs (AMD EPYC).", "r²SCAN relaxation in our DFT code (230 atoms): 11 s on one H100.", "HSE06 relaxation in our DFT code (460 atoms): 26 s on one H200.", "HSE06 relaxation in our DFT code, 2 runs (461 atoms): 32 to 40 s each on one H100."]}